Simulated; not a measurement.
{"formula": "MnSO4", "space_group": "Cmcm", "property": "a structure, formation energy and energy above competing phases from up to four learned potentials", "method": {"name": "a look by learned potentials, starting from the crystal as relaxed in r²SCAN+U (U = 1.7 eV on Mn)", "program": "UPET 0.3.1; MACE 0.3.16; ASE 3.30", "run_in": "the learned potential PET-OMATPES", "as_run": ["Learned potentials relaxed the crystal again, with its symmetry kept, so the structure and all values here come from their relaxations and not from DFT's. They give no moments and no gap. This is PET-OMATPES's structure."], "in_general": "Up to four learned potentials, and not DFT, relax the crystal, its elements and its likeliest competing phases: PET-MAD 1.6 and PET-OMATPES, which learned r²SCAN, and PET-OMat and MACE-MPA-0, which learned PBE. The first that suits it gives the values. None has dispersion or tells magnetic orders apart. For nine in ten dense, nonmagnetic crystals, volume was within 1% of r²SCAN's, and energy above competing phases within 25 meV per atom. ASE relaxes each structure, and our own scripts compare their energies. A gas is taken as a solid, with a fixed correction to r²SCAN's gas in the potentials that learned that functional."}, "notes": ["potential | learned from | space group | volume (Å³ per atom) | formation energy (eV per atom) | height above the lowest mixture (meV per atom) | height above the formula's lowest other listed structure (meV per atom)", "PET-OMATPES learned plain r²SCAN, with no Hubbard U and no fitted references, so its energies aren't on the scale of a ground state in r²SCAN+U.", "Fixed settings of the potentials' relaxations of a crystal and its competing phases, unless a run says otherwise: BFGS moves the atoms and the cell together, in steps of up to 0.15 Å, until the forces are under 0.003 eV/Å or ten energies in a row lie within 0.04 meV per atom. It stops after 300 steps, or fewer in a cell of over 20 atoms, and has then settled only if its energy moved by under 2 meV per atom in the last fifth of those steps."], "caution": "Some of these results are doubtful; see the notes after them.", "values": {"volume_in_a_learned_potential_at_its_own_relaxed_structure_in_Å³_per_atom": 11.94, "formation_energy_in_a_learned_potential_at_its_own_relaxed_structures_in_eV_per_atom": -1.742, "energy_above_competing_phases_in_a_learned_potential_at_its_own_relaxed_structures_in_meV_per_atom": -86}, "structure": {"cell": {"a": 5.285, "b": 8.078, "c": 6.826}, "sites": [["Mn", "4a", 0, 0, 0], ["S", "4c", 0, 0.3536, 0.25], ["O", "8f", 0, 0.2544, 0.0709], ["O", "8g", 0.2302, 0.4622, 0.25]], "relaxed_in": "r²SCAN+U (U = 1.7 eV on Mn)", "starting_structure": "a measured one from the Crystallography Open Database"}, "notes_on_the_results": {"notes": ["Learned potentials relaxed the crystal again, with its symmetry kept, so the structure and all values here come from their relaxations and not from DFT's. They give no moments and no gap. This is PET-OMATPES's structure.", "Relaxed MnSO₄: space group Cmcm, 12 atoms in the primitive cell, 11.94 Å³ per atom, 3.50 g/cm³", "{\"group\": \"Cmcm\", \"cell\": {\"a\": 5.293, \"b\": 8.039, \"c\": 6.732}, \"sites\": [[\"Mn\", \"4a\", 0, 0, 0], [\"S\", \"4c\", 0, 0.3537, 0.25], [\"O\", \"8f\", 0, 0.2541, 0.0694], [\"O\", \"8g\", 0.2292, 0.4625, 0.25]]}", "Neighbours: Mn has 6 O (2 at 2.09 and 4 at 2.23 Å) [MnO₆ octahedron, angles 80 to 100°]. S has 4 O (2 at 1.46 and 2 at 1.50 Å). O1 has 1 S at 1.46 Å and 1 Mn at 2.09 Å (S–O–Mn 136°). O2 has 1 S at 1.50 Å and 2 Mn at 2.23 Å. The shortest Mn–Mn distance is 3.37 Å.", "PET-OMATPES | r²SCAN | Cmcm | 11.94 | −1.742 | −86 | −3", "PET-OMat | PBE | Cmcm | 12.63 | not given | not given | −2", "MACE-MPA-0 | PBE | Cmcm | 12.92 | not given | not given | 0", "Each potential's energies are on its own scale. It relaxed the elements too, and the listed phases that were likeliest to compete: 17 compounds of other formulas and one other structure of this formula. In PET-OMATPES the energy above these competing phases is −86 meV per atom, which is the height above the mixture. The crystal lies within 5 meV per atom of the lowest other listed structure in that potential, which counts as a tie.", "PET-MAD is left out, since it learned from calculations without spin. PET-OMat and MACE-MPA-0 learned the oxides and fluorides of Mn with a Hubbard U and the metal without, so those energies can't be compared. Given the above, the following numbers count as no result, and can be far off. PET-MAD gave a volume of 9.90 Å³ per atom, a formation energy of −1.281 eV per atom, a height of 106 meV per atom above the lowest mixture and a height of −28 meV per atom above the formula's lowest other listed structure. PET-OMat gave a formation energy of −1.298 eV per atom and a height of −131 meV per atom above the lowest mixture. MACE-MPA-0 gave a formation energy of −1.238 eV per atom and a height of −127 meV per atom above the lowest mixture.", "In PET-OMATPES, the lowest mixture is 63% Mn₂(SO₄)₃ (from the Materials Project, space group P2_1/c), 28% MnSO₃ (space group R-3) and 9% Mn₂O₃ (from the Materials Project, space group Pa-3, relaxed from Pbca), by atoms. In PET-OMat and MACE-MPA-0, it is 71% MnS₂O₇ (from our own calculations, space group C2), 17% Mn₃O₄ (space group I4_1/amd) and 12% MnSO₃ (space group R-3), by atoms. In PET-MAD, it is 79% Mn₂(SO₄)₃ (from the Materials Project, space group R-3), 17% Mn₅O₉ (structure by analogy, space group P-1) and 4% MnS₂ (structure by analogy, space group P-1, relaxed from C2/m), by atoms. In each potential, the formula's lowest other listed structure is MnSO₄ (structure by analogy, space group Pnma).", "Relaxing the crystal took 18 steps in PET-OMATPES (from PET-OMat's result), 18 steps in PET-OMat and 17 steps in MACE-MPA-0."]}, "run_times": {"this_calculation": ["The learned potentials MACE-MPA-0, PET-MAD, PET-OMat and PET-OMATPES, relaxation in each, 24 runs: from 19 s (3 atoms) to 3.0 min (68 atoms) on 4 vCPUs, summing to 25 min."]}}